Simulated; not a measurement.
{"material": "amorphous Ti₀.₈Tm₀.₂O₁.₉ on 4H-SiC", "family": "amorphous insulators on GaN and silicon carbide", "design": {"channel": "4H-SiC", "host": "Ti", "guest": "Tm", "share": 0.2, "nitrogen": 0}, "what": "one periodic stack of amorphous Ti₀.₈Tm₀.₂O₁.₉ and 4H-SiC(0001), with two interfaces", "formula": "Ti24Tm6C120H24O69Si120", "method": "Quenched from the melt with the learned potential PET-MAD, and partly relaxed in r²SCAN (our DFT code) with the channel's inner planes held. The barriers use this stack's line-up, HSE06 edges for the channel, and dielectric-dependent PBE0 edges for the vibrating glass. The channel is two mirrored halves, whose backs are capped with hydrogen and face each other across a gap.", "check_against_measurements": {"summary": "Barriers for holes were compared with 18 photoemission values from three groups, mostly of simple oxides on GaN. A change of insulator within one group's values was 0.63 eV off, against 1.03 eV for predicting no change, but among the metal oxides alone it was hardly better than predicting no change. Barriers for electrons failed the same check (1.6 eV off, no better than no change), and oxynitrides, the interface's own dipole and the other properties are unchecked.", "properties": {"barrier for holes": {"bar": "missed, with an error in a change of 0.63 eV, where 0.5 was allowed and predicting no change gives 1.03", "least_change_taken_as_resolved": "0.65 eV"}}, "failed": {"barrier for electrons": "an error in a change of 1.63 eV, against a bar of 0.50 and 1.60 for predicting no change"}}, "known_limit": "Against 12 measured cases on GaN and SiC, ten of this method's conduction edges were within about 0.8 eV, as often high as low. MgO's was about 3 eV too low, and that of an oxide of Al and Ti 1.5 eV too high. So a change in the barrier for electrons between insulators was no better than predicting none. Where our DFT code holds a lanthanide's 4f shell in the core, it uses pslibrary's PAW files with an added f projector. That projector was set by agreement with VASP, so a repeat in VASP isn't wholly independent.", "caveats": ["The learned potential treated Tm as Lu. DFT has Tm with its 4f shell in the core, so the edges leave out any 4f levels.", "By our own rule, a cell is partly crystallised if its cations' strongest Bragg peak is over half a perfect crystal's. Glassy ones have 0.15 to 0.4 of it, and some lie between.", "The hybrid's gaps of these glasses can miss those of real films by about 2 eV either way. Silica's is 9.9 eV against a measured 8.9 (Afanas'ev and Stesmans, 2000), and MgO's barriers on GaN are 2.3 eV for holes and 0.1 for electrons, against a measured 1.2 and 2.8 (Supardan and colleagues, 2019)."], "quench_ps": 13.8, "partly_crystallised": false, "strongest_bragg_peak_of_the_cations": 0.356, "barriers_ev": {"electrons": -0.241, "holes": 1.925}, "r2scan_gap_at_one_k_point_ev": 1.76, "largest_force_left_ev_angstrom": 0.091, "structure_from_learned_potential": {"lattice_angstrom": [[9.228, 5.328, 0.0], [-9.228, 5.328, 0.0], [0.0, 0.0, 42.59]], "sites_fractional": [["Si", 0.0004, 0.5024, 0.6448], ["Si", 0.1659, 0.8394, 0.6436], ["Si", 0.0032, 0.0038, 0.643], ["Si", 0.1671, 0.3375, 0.6431], ["Si", 0.3323, 0.6684, 0.6434], ["Si", 0.3375, 0.1695, 0.6441], ["Si", 0.5008, 0.5065, 0.6436], ["Si", 0.6656, 0.8343, 0.6435], ["Si", 0.5035, 0.0017, 0.6442], ["Si", 0.6666, 0.3323, 0.6445], ["Si", 0.8322, 0.6706, 0.643], ["Si", 0.835, 0.1705, 0.6417], ["C", 0.1654, 0.6701, 0.6298], ["C", 0.3363, 0.0025, 0.6293], ["C", 0.1703, 0.1705, 0.6292], ["C", 0.3327, 0.5024, 0.6284], ["C", 0.4996, 0.8344, 0.6289], ["C", 0.5018, 0.3373, 0.63], ["C", 0.6663, 0.6701, 0.6281], ["C", 0.8343, 0.0013, 0.6292], ["C", 0.6671, 0.1679, 0.6282], ["C", 0.833, 0.5005, 0.6299], ["C", 0.0005, 0.8374, 0.628], ["C", 0.001, 0.3377, 0.6283], ["Si", 0.1661, 0.6671, 0.5848], ["Si", 0.3339, 0.0003, 0.5847], ["Si", 0.1676, 0.1673, 0.5845], ["Si", 0.3332, 0.5004, 0.5843], ["Si", 0.4998, 0.8334, 0.5844], ["Si", 0.5004, 0.334, 0.5849], ["Si", 0.6664, 0.6673, 0.5842], ["Si", 0.8334, 0.9996, 0.5844], ["Si", 0.6665, 0.1669, 0.5842], ["Si", 0.8332, 0.4996, 0.5849], ["Si", 0.0001, 0.8342, 0.5841], ["Si", 0.0002, 0.3346, 0.5842], ["C", 0.1667, 0.5, 0.5697], ["C", 0.3333, 0.8333, 0.5697], ["C", 0.1667, 1.0, 0.5697], ["C", 0.3333, 0.3333, 0.5697], ["C", 0.5, 0.6667, 0.5697], ["C", 0.5, 0.1667, 0.5697], ["C", 0.6667, 0.5, 0.5697], ["C", 0.8333, 0.8333, 0.5697], ["C", 0.6667, 1.0, 0.5697], ["C", 0.8333, 0.3333, 0.5697], ["C", 0.0, 0.6667, 0.5697], ["C", 0.0, 0.1667, 0.5697], ["Si", 0.1667, 0.5, 0.5252], ["Si", 0.3333, 0.8333, 0.5252], ["Si", 0.1667, 1.0, 0.5252], ["Si", 0.3333, 0.3333, 0.5252], ["Si", 0.5, 0.6667, 0.5252], ["Si", 0.5, 0.1667, 0.5252], ["Si", 0.6667, 0.5, 0.5252], ["Si", 0.8333, 0.8333, 0.5252], ["Si", 0.6667, 1.0, 0.5252], ["Si", 0.8333, 0.3333, 0.5252], ["Si", 0.0, 0.6667, 0.5252], ["Si", 0.0, 0.1667, 0.5252], ["C", 0.1667, 0.6667, 0.5104], ["C", 0.3333, 0.0, 0.5104], ["C", 0.1667, 0.1667, 0.5104], ["C", 0.3333, 0.5, 0.5104], ["C", 0.5, 0.8333, 0.5104], ["C", 0.5, 0.3333, 0.5104], ["C", 0.6667, 0.6667, 0.5104], ["C", 0.8333, 0.0, 0.5104], ["C", 0.6667, 0.1667, 0.5104], ["C", 0.8333, 0.5, 0.5104], ["C", 0.0, 0.8333, 0.5104], ["C", 0.0, 0.3333, 0.5104], ["Si", 0.1667, 0.6667, 0.4661], ["Si", 0.3333, 0.0, 0.4661], ["Si", 0.1667, 0.1667, 0.4661], ["Si", 0.3333, 0.5, 0.4661], ["Si", 0.5, 0.8333, 0.4661], ["Si", 0.5, 0.3333, 0.4661], ["Si", 0.6667, 0.6667, 0.4661], ["Si", 0.8333, 0.0, 0.4661], ["Si", 0.6667, 0.1667, 0.4661], ["Si", 0.8333, 0.5, 0.4661], ["Si", 0.0, 0.8333, 0.4661], ["Si", 0.0, 0.3333, 0.4661], ["C", 1.0, 0.5, 0.4514], ["C", 0.1667, 0.8333, 0.4514], ["C", 0.0, 0.0, 0.4514], ["C", 0.1667, 0.3333, 0.4514], ["C", 0.3333, 0.6667, 0.4514], ["C", 0.3333, 0.1667, 0.4514], ["C", 0.5, 0.5, 0.4514], ["C", 0.6667, 0.8333, 0.4514], ["C", 0.5, 1.0, 0.4514], ["C", 0.6667, 0.3333, 0.4514], ["C", 0.8333, 0.6667, 0.4514], ["C", 0.8333, 0.1667, 0.4514], ["Si", 1.0, 0.5, 0.407], ["Si", 0.1667, 0.8333, 0.407], ["Si", 0.0, 0.0, 0.407], ["Si", 0.1667, 0.3333, 0.407], ["Si", 0.3333, 0.6667, 0.407], ["Si", 0.3333, 0.1667, 0.407], ["Si", 0.5, 0.5, 0.407], ["Si", 0.6667, 0.8333, 0.407], ["Si", 0.5, 1.0, 0.407], ["Si", 0.6667, 0.3333, 0.407], ["Si", 0.8333, 0.6667, 0.407], ["Si", 0.8333, 0.1667, 0.407], ["C", 0.1667, 0.6667, 0.3922], ["C", 0.3333, 0.0, 0.3922], ["C", 0.1667, 0.1667, 0.3922], ["C", 0.3333, 0.5, 0.3922], ["C", 0.5, 0.8333, 0.3922], ["C", 0.5, 0.3333, 0.3922], ["C", 0.6667, 0.6667, 0.3922], ["C", 0.8333, 0.0, 0.3922], ["C", 0.6667, 0.1667, 0.3922], ["C", 0.8333, 0.5, 0.3922], ["C", 0.0, 0.8333, 0.3922], ["C", 0.0, 0.3333, 0.3922], ["H", 0.1667, 0.6667, 0.367], ["H", 0.3333, 0.0, 0.367], ["H", 0.1667, 0.1667, 0.367], ["H", 0.3333, 0.5, 0.367], ["H", 0.5, 0.8333, 0.367], ["H", 0.5, 0.3333, 0.367], ["H", 0.6667, 0.6667, 0.367], ["H", 0.8333, 0.0, 0.367], ["H", 0.6667, 0.1667, 0.367], ["H", 0.8333, 0.5, 0.367], ["H", 0.0, 0.8333, 0.367], ["H", 0.0, 0.3333, 0.367], ["Si", 0.9986, 0.4978, 0.0017], ["Si", 0.166, 0.8391, 0.0], ["Si", 0.996, 0.9987, 0.9993], ["Si", 0.1621, 0.3325, 0.9997], ["Si", 0.3337, 0.6681, 0.0007], ["Si", 0.3354, 0.1688, 0.0002], ["Si", 0.4976, 0.5016, 0.9991], ["Si", 0.664, 0.8366, 0.9986], ["Si", 0.4978, 0.0, 0.0001], ["Si", 0.667, 0.3385, 0.9999], ["Si", 0.8363, 0.6698, 0.0003], ["Si", 0.8329, 0.1657, 0.9989], ["C", 0.1657, 0.6693, 0.0139], ["C", 0.3335, 0.0017, 0.0153], ["C", 0.1656, 0.1659, 0.0136], ["C", 0.3305, 0.4998, 0.0146], ["C", 0.4998, 0.8353, 0.0152], ["C", 0.5001, 0.3358, 0.015], ["C", 0.667, 0.6699, 0.0132], ["C", 0.8311, 0.9999, 0.0144], ["C", 0.6662, 0.1687, 0.0133], ["C", 0.8332, 0.5021, 0.0154], ["C", 0.9998, 0.8357, 0.0154], ["C", 0.9968, 0.3313, 0.0157], ["Si", 0.1666, 0.6674, 0.0588], ["Si", 0.3334, 0.0002, 0.0593], ["Si", 0.1664, 0.1664, 0.0585], ["Si", 0.3327, 0.4997, 0.0589], ["Si", 0.5004, 0.8338, 0.0592], ["Si", 0.5, 0.3338, 0.059], ["Si", 0.6668, 0.6676, 0.0584], ["Si", 0.8329, 0.9999, 0.0588], ["Si", 0.6667, 0.1671, 0.0585], ["Si", 0.833, 0.5003, 0.0593], ["Si", 1.0, 0.8339, 0.0593], ["Si", 0.9992, 0.3325, 0.0593], ["C", 0.1667, 0.5, 0.0738], ["C", 0.3333, 0.8333, 0.0738], ["C", 0.1667, 1.0, 0.0738], ["C", 0.3333, 0.3333, 0.0738], ["C", 0.5, 0.6667, 0.0738], ["C", 0.5, 0.1667, 0.0738], ["C", 0.6667, 0.5, 0.0738], ["C", 0.8333, 0.8333, 0.0738], ["C", 0.6667, 1.0, 0.0738], ["C", 0.8333, 0.3333, 0.0738], ["C", 0.0, 0.6667, 0.0738], ["C", 0.0, 0.1667, 0.0738], ["Si", 0.1667, 0.5, 0.1182], ["Si", 0.3333, 0.8333, 0.1182], ["Si", 0.1667, 1.0, 0.1182], ["Si", 0.3333, 0.3333, 0.1182], ["Si", 0.5, 0.6667, 0.1182], ["Si", 0.5, 0.1667, 0.1182], ["Si", 0.6667, 0.5, 0.1182], ["Si", 0.8333, 0.8333, 0.1182], ["Si", 0.6667, 1.0, 0.1182], ["Si", 0.8333, 0.3333, 0.1182], ["Si", 0.0, 0.6667, 0.1182], ["Si", 0.0, 0.1667, 0.1182], ["C", 0.1667, 0.6667, 0.133], ["C", 0.3333, 0.0, 0.133], ["C", 0.1667, 0.1667, 0.133], ["C", 0.3333, 0.5, 0.133], ["C", 0.5, 0.8333, 0.133], ["C", 0.5, 0.3333, 0.133], ["C", 0.6667, 0.6667, 0.133], ["C", 0.8333, 0.0, 0.133], ["C", 0.6667, 0.1667, 0.133], ["C", 0.8333, 0.5, 0.133], ["C", 0.0, 0.8333, 0.133], ["C", 0.0, 0.3333, 0.133], ["Si", 0.1667, 0.6667, 0.1774], ["Si", 0.3333, 0.0, 0.1774], ["Si", 0.1667, 0.1667, 0.1774], ["Si", 0.3333, 0.5, 0.1774], ["Si", 0.5, 0.8333, 0.1774], ["Si", 0.5, 0.3333, 0.1774], ["Si", 0.6667, 0.6667, 0.1774], ["Si", 0.8333, 0.0, 0.1774], ["Si", 0.6667, 0.1667, 0.1774], ["Si", 0.8333, 0.5, 0.1774], ["Si", 0.0, 0.8333, 0.1774], ["Si", 0.0, 0.3333, 0.1774], ["C", 1.0, 0.5, 0.192], ["C", 0.1667, 0.8333, 0.192], ["C", 0.0, 0.0, 0.192], ["C", 0.1667, 0.3333, 0.192], ["C", 0.3333, 0.6667, 0.192], ["C", 0.3333, 0.1667, 0.192], ["C", 0.5, 0.5, 0.192], ["C", 0.6667, 0.8333, 0.192], ["C", 0.5, 1.0, 0.192], ["C", 0.6667, 0.3333, 0.192], ["C", 0.8333, 0.6667, 0.192], ["C", 0.8333, 0.1667, 0.192], ["Si", 1.0, 0.5, 0.2365], ["Si", 0.1667, 0.8333, 0.2365], ["Si", 0.0, 0.0, 0.2365], ["Si", 0.1667, 0.3333, 0.2365], ["Si", 0.3333, 0.6667, 0.2365], ["Si", 0.3333, 0.1667, 0.2365], ["Si", 0.5, 0.5, 0.2365], ["Si", 0.6667, 0.8333, 0.2365], ["Si", 0.5, 1.0, 0.2365], ["Si", 0.6667, 0.3333, 0.2365], ["Si", 0.8333, 0.6667, 0.2365], ["Si", 0.8333, 0.1667, 0.2365], ["C", 0.1667, 0.6667, 0.2513], ["C", 0.3333, 0.0, 0.2513], ["C", 0.1667, 0.1667, 0.2513], ["C", 0.3333, 0.5, 0.2513], ["C", 0.5, 0.8333, 0.2513], ["C", 0.5, 0.3333, 0.2513], ["C", 0.6667, 0.6667, 0.2513], ["C", 0.8333, 0.0, 0.2513], ["C", 0.6667, 0.1667, 0.2513], ["C", 0.8333, 0.5, 0.2513], ["C", 0.0, 0.8333, 0.2513], ["C", 0.0, 0.3333, 0.2513], ["H", 0.1667, 0.6667, 0.2764], ["H", 0.3333, 0.0, 0.2764], ["H", 0.1667, 0.1667, 0.2764], ["H", 0.3333, 0.5, 0.2764], ["H", 0.5, 0.8333, 0.2764], ["H", 0.5, 0.3333, 0.2764], ["H", 0.6667, 0.6667, 0.2764], ["H", 0.8333, 0.0, 0.2764], ["H", 0.6667, 0.1667, 0.2764], ["H", 0.8333, 0.5, 0.2764], ["H", 0.0, 0.8333, 0.2764], ["H", 0.0, 0.3333, 0.2764], ["Ti", 0.4706, 0.7903, 0.9316], ["Ti", 0.201, 0.5443, 0.7141], ["O", 0.3431, 0.8083, 0.7852], ["O", 0.4433, 0.5698, 0.8484], ["O", 0.3378, 0.8471, 0.9134], ["O", 0.71, 0.394, 0.7926], ["O", 0.6592, 0.3092, 0.683], ["Ti", 0.5319, 0.7741, 0.8622], ["O", 0.8608, 0.6734, 0.9618], ["O", 0.0172, 0.2165, 0.7932], ["O", 0.4393, 0.6483, 0.904], ["O", 0.4709, 0.1026, 0.8001], ["O", 0.3206, 0.3209, 0.8955], ["O", 0.6586, 0.6412, 0.7343], ["O", 0.7106, 0.4949, 0.9045], ["O", 0.5202, 0.0078, 0.6827], ["O", 0.177, 0.1287, 0.8452], ["O", 0.5658, 0.5262, 0.7917], ["Tm", 0.5746, 0.9707, 0.7878], ["Ti", 0.2357, 0.8575, 0.76], ["O", 0.3062, 0.9929, 0.8539], ["Ti", 0.6745, 0.5037, 0.7572], ["Ti", 0.4219, 0.4319, 0.8156], ["O", 0.6391, 0.9116, 0.9004], ["O", 0.2807, 0.4709, 0.7936], ["Ti", 0.1751, 0.0103, 0.7106], ["O", 0.3493, 0.6813, 0.9627], ["Ti", 0.2235, 0.8211, 0.8753], ["O", 0.3391, 0.0173, 0.7336], ["O", 0.0795, 0.6787, 0.8523], ["O", 0.9438, 0.1568, 0.9078], ["O", 0.8664, 0.6553, 0.7765], ["O", 0.3445, 0.1596, 0.6832], ["Ti", 0.2831, 0.4695, 0.8841], ["Ti", 0.0048, 0.323, 0.9327], ["O", 0.4682, 0.2916, 0.839], ["O", 0.1501, 0.1616, 0.7336], ["O", 0.8644, 0.8623, 0.9099], ["O", 0.3528, 0.1679, 0.9618], ["Ti", 0.2725, 0.1325, 0.879], ["Ti", 0.6597, 0.9888, 0.7111], ["O", 0.5653, 0.8514, 0.7391], ["O", 0.5028, 0.5288, 0.6814], ["Ti", 0.8581, 0.561, 0.874], ["O", 0.0622, 0.357, 0.7345], ["Ti", 0.8796, 0.5646, 0.8091], ["O", 0.1666, 0.8658, 0.9617], ["O", 0.9739, 0.9767, 0.961], ["O", 0.8205, 0.6447, 0.8433], ["Ti", 0.5087, 0.1902, 0.7135], ["Ti", 0.9903, 0.8354, 0.9325], ["Ti", 0.169, 0.3022, 0.7706], ["O", 0.3552, 0.767, 0.8576], ["Tm", 0.8447, 0.3162, 0.7187], ["O", 0.1677, 0.9649, 0.9059], ["Ti", 0.019, 0.1753, 0.7087], ["O", 0.4384, 0.1513, 0.9067], ["O", 0.7191, 0.1537, 0.8182], ["O", 0.6533, 0.8504, 0.9597], ["O", 0.005, 0.5041, 0.6844], ["O", 0.0232, 0.0259, 0.6823], ["Tm", 0.9456, 0.3039, 0.8296], ["O", 0.8086, 0.3987, 0.8481], ["Tm", 0.9643, 0.6706, 0.7137], ["O", 0.8789, 0.3829, 0.911], ["O", 0.0705, 0.8722, 0.7377], ["O", 0.1537, 0.8541, 0.6819], ["Ti", 0.8476, 0.4943, 0.9364], ["O", 0.8078, 0.4754, 0.7339], ["O", 0.6024, 0.8555, 0.8263], ["O", 0.159, 0.4667, 0.912], ["O", 0.9863, 0.4797, 0.9634], ["O", 0.5238, 0.3267, 0.7384], ["O", 0.1543, 0.3392, 0.6815], ["O", 0.4827, 0.99, 0.9613], ["O", 0.1617, 0.6745, 0.7359], ["O", 0.6768, 0.3611, 0.9612], ["O", 0.1372, 0.3222, 0.9623], ["Ti", 0.623, 0.2586, 0.8224], ["Tm", 0.5044, 0.3653, 0.9283], ["O", 0.9847, 0.6754, 0.9102], ["O", 0.3292, 0.6627, 0.6819], ["O", 0.8408, 0.1712, 0.6802], ["Ti", 0.5288, 0.6603, 0.7125], ["Ti", 0.3462, 0.0103, 0.9359], ["Ti", 0.8105, 0.9896, 0.9264], ["O", 0.155, 0.4304, 0.8516], ["O", 0.8378, 0.1576, 0.9604], ["O", 0.1771, 0.9289, 0.793], ["O", 0.6539, 0.8368, 0.6827], ["Ti", 0.2922, 0.0939, 0.8135], ["O", 0.6356, 0.1375, 0.7348], ["O", 0.4932, 0.498, 0.9617], ["O", 0.8478, 0.0828, 0.7308], ["Tm", 0.2332, 0.62, 0.8183], ["O", 0.3515, 0.5479, 0.7332], ["O", 0.8339, 0.6811, 0.6801], ["O", 0.2989, 0.2478, 0.7901], ["O", 0.0129, 0.5002, 0.8021]]}, "structure_after_r2scan": {"lattice_angstrom": [[9.228, 5.328, 0.0], [-9.228, 5.328, 0.0], [0.0, 0.0, 42.59]], "sites_fractional": [["Si", 0.9996, 0.4996, 0.6446], ["Si", 0.1653, 0.8363, 0.6434], ["Si", 0.0032, 0.0012, 0.6428], ["Si", 0.167, 0.3353, 0.6431], ["Si", 0.3323, 0.6658, 0.6433], ["Si", 0.3369, 0.1664, 0.6441], ["Si", 0.5009, 0.5037, 0.6434], ["Si", 0.6652, 0.8312, 0.6431], ["Si", 0.5034, 0.999, 0.6439], ["Si", 0.6665, 0.3296, 0.6444], ["Si", 0.832, 0.6683, 0.643], ["Si", 0.8347, 0.1678, 0.6416], ["C", 0.1655, 0.6677, 0.6298], ["C", 0.3358, 1.0, 0.6293], ["C", 0.1702, 0.1686, 0.6293], ["C", 0.3329, 0.5001, 0.6284], ["C", 0.4993, 0.832, 0.6288], ["C", 0.5015, 0.3346, 0.6301], ["C", 0.6663, 0.6676, 0.628], ["C", 0.8342, 0.999, 0.6292], ["C", 0.6672, 0.1658, 0.6281], ["C", 0.8327, 0.4986, 0.6298], ["C", 0.0002, 0.835, 0.628], ["C", 0.0009, 0.3352, 0.6283], ["Si", 0.1661, 0.6667, 0.5848], ["Si", 0.3338, 0.9998, 0.5847], ["Si", 0.1677, 0.1671, 0.5845], ["Si", 0.3331, 0.4999, 0.5843], ["Si", 0.4996, 0.8329, 0.5844], ["Si", 0.5003, 0.3335, 0.5849], ["Si", 0.6664, 0.6669, 0.5842], ["Si", 0.8333, 0.9991, 0.5844], ["Si", 0.6666, 0.1666, 0.5842], ["Si", 0.8331, 0.4991, 0.5849], ["Si", 1.0, 0.8338, 0.5841], ["Si", 0.0001, 0.3342, 0.5842], ["C", 0.1667, 0.5, 0.5697], ["C", 0.3333, 0.8333, 0.5697], ["C", 0.1667, 1.0, 0.5697], ["C", 0.3333, 0.3333, 0.5697], ["C", 0.5, 0.6667, 0.5697], ["C", 0.5, 0.1667, 0.5697], ["C", 0.6667, 0.5, 0.5697], ["C", 0.8333, 0.8333, 0.5697], ["C", 0.6667, 1.0, 0.5697], ["C", 0.8333, 0.3333, 0.5697], ["C", 0.0, 0.6667, 0.5697], ["C", 0.0, 0.1667, 0.5697], ["Si", 0.1667, 0.5, 0.5252], ["Si", 0.3333, 0.8333, 0.5252], ["Si", 0.1667, 1.0, 0.5252], ["Si", 0.3333, 0.3333, 0.5252], ["Si", 0.5, 0.6667, 0.5252], ["Si", 0.5, 0.1667, 0.5252], ["Si", 0.6667, 0.5, 0.5252], ["Si", 0.8333, 0.8333, 0.5252], ["Si", 0.6667, 1.0, 0.5252], ["Si", 0.8333, 0.3333, 0.5252], ["Si", 0.0, 0.6667, 0.5252], ["Si", 0.0, 0.1667, 0.5252], ["C", 0.1667, 0.6667, 0.5104], ["C", 0.3333, 0.0, 0.5104], ["C", 0.1667, 0.1667, 0.5104], ["C", 0.3333, 0.5, 0.5104], ["C", 0.5, 0.8333, 0.5104], ["C", 0.5, 0.3333, 0.5104], ["C", 0.6667, 0.6667, 0.5104], ["C", 0.8333, 0.0, 0.5104], ["C", 0.6667, 0.1667, 0.5104], ["C", 0.8333, 0.5, 0.5104], ["C", 0.0, 0.8333, 0.5104], ["C", 0.0, 0.3333, 0.5104], ["Si", 0.1667, 0.6667, 0.4661], ["Si", 0.3333, 0.0, 0.4661], ["Si", 0.1667, 0.1667, 0.4661], ["Si", 0.3333, 0.5, 0.4661], ["Si", 0.5, 0.8333, 0.4661], ["Si", 0.5, 0.3333, 0.4661], ["Si", 0.6667, 0.6667, 0.4661], ["Si", 0.8333, 0.0, 0.4661], ["Si", 0.6667, 0.1667, 0.4661], ["Si", 0.8333, 0.5, 0.4661], ["Si", 0.0, 0.8333, 0.4661], ["Si", 0.0, 0.3333, 0.4661], ["C", 1.0, 0.5, 0.4514], ["C", 0.1667, 0.8333, 0.4514], ["C", 0.0, 0.0, 0.4514], ["C", 0.1667, 0.3333, 0.4514], ["C", 0.3333, 0.6667, 0.4514], ["C", 0.3333, 0.1667, 0.4514], ["C", 0.5, 0.5, 0.4514], ["C", 0.6667, 0.8333, 0.4514], ["C", 0.5, 1.0, 0.4514], ["C", 0.6667, 0.3333, 0.4514], ["C", 0.8333, 0.6667, 0.4514], ["C", 0.8333, 0.1667, 0.4514], ["Si", 1.0, 0.5, 0.407], ["Si", 0.1667, 0.8333, 0.407], ["Si", 0.0, 0.0, 0.407], ["Si", 0.1667, 0.3333, 0.407], ["Si", 0.3333, 0.6667, 0.407], ["Si", 0.3333, 0.1667, 0.407], ["Si", 0.5, 0.5, 0.407], ["Si", 0.6667, 0.8333, 0.407], ["Si", 0.5, 1.0, 0.407], ["Si", 0.6667, 0.3333, 0.407], ["Si", 0.8333, 0.6667, 0.407], ["Si", 0.8333, 0.1667, 0.407], ["C", 0.1667, 0.6667, 0.3922], ["C", 0.3333, 0.0, 0.3922], ["C", 0.1667, 0.1667, 0.3922], ["C", 0.3333, 0.5, 0.3922], ["C", 0.5, 0.8333, 0.3922], ["C", 0.5, 0.3333, 0.3922], ["C", 0.6667, 0.6667, 0.3922], ["C", 0.8333, 0.0, 0.3922], ["C", 0.6667, 0.1667, 0.3922], ["C", 0.8333, 0.5, 0.3922], ["C", 0.0, 0.8333, 0.3922], ["C", 0.0, 0.3333, 0.3922], ["H", 0.1667, 0.6667, 0.367], ["H", 0.3333, 0.0, 0.367], ["H", 0.1667, 0.1667, 0.367], ["H", 0.3333, 0.5, 0.367], ["H", 0.5, 0.8333, 0.367], ["H", 0.5, 0.3333, 0.367], ["H", 0.6667, 0.6667, 0.367], ["H", 0.8333, 0.0, 0.367], ["H", 0.6667, 0.1667, 0.367], ["H", 0.8333, 0.5, 0.367], ["H", 0.0, 0.8333, 0.367], ["H", 0.0, 0.3333, 0.367], ["Si", 0.9986, 0.4953, 0.0019], ["Si", 0.166, 0.8369, 0.0003], ["Si", 0.9956, 0.9964, 0.9993], ["Si", 0.162, 0.3302, 0.9997], ["Si", 0.3337, 0.6654, 0.0008], ["Si", 0.3357, 0.1663, 0.0003], ["Si", 0.4973, 0.4989, 0.9991], ["Si", 0.6641, 0.8342, 0.9989], ["Si", 0.4979, 0.9974, 0.0004], ["Si", 0.667, 0.3361, 0.0002], ["Si", 0.8362, 0.6676, 0.0006], ["Si", 0.8328, 0.1637, 0.9989], ["C", 0.1658, 0.6672, 0.0137], ["C", 0.3336, 0.9996, 0.0154], ["C", 0.1658, 0.1639, 0.0133], ["C", 0.3305, 0.4974, 0.0146], ["C", 0.4997, 0.8329, 0.0152], ["C", 0.5, 0.3337, 0.0149], ["C", 0.6668, 0.6676, 0.0131], ["C", 0.8311, 0.9983, 0.0143], ["C", 0.6662, 0.1666, 0.0132], ["C", 0.8335, 0.5002, 0.0155], ["C", 0.9996, 0.8339, 0.0153], ["C", 0.9971, 0.3295, 0.0157], ["Si", 0.1666, 0.6669, 0.0589], ["Si", 0.3334, 0.9999, 0.0593], ["Si", 0.1664, 0.166, 0.0585], ["Si", 0.3326, 0.4991, 0.0588], ["Si", 0.5003, 0.8333, 0.0592], ["Si", 0.4999, 0.3334, 0.059], ["Si", 0.6667, 0.6671, 0.0584], ["Si", 0.8328, 0.9995, 0.0588], ["Si", 0.6667, 0.1667, 0.0585], ["Si", 0.833, 0.4999, 0.0594], ["Si", 0.9999, 0.8336, 0.0593], ["Si", 0.9992, 0.3321, 0.0594], ["C", 0.1667, 0.5, 0.0738], ["C", 0.3333, 0.8333, 0.0738], ["C", 0.1667, 1.0, 0.0738], ["C", 0.3333, 0.3333, 0.0738], ["C", 0.5, 0.6667, 0.0738], ["C", 0.5, 0.1667, 0.0738], ["C", 0.6667, 0.5, 0.0738], ["C", 0.8333, 0.8333, 0.0738], ["C", 0.6667, 1.0, 0.0738], ["C", 0.8333, 0.3333, 0.0738], ["C", 0.0, 0.6667, 0.0738], ["C", 0.0, 0.1667, 0.0738], ["Si", 0.1667, 0.5, 0.1182], ["Si", 0.3333, 0.8333, 0.1182], ["Si", 0.1667, 1.0, 0.1182], ["Si", 0.3333, 0.3333, 0.1182], ["Si", 0.5, 0.6667, 0.1182], ["Si", 0.5, 0.1667, 0.1182], ["Si", 0.6667, 0.5, 0.1182], ["Si", 0.8333, 0.8333, 0.1182], ["Si", 0.6667, 1.0, 0.1182], ["Si", 0.8333, 0.3333, 0.1182], ["Si", 0.0, 0.6667, 0.1182], ["Si", 0.0, 0.1667, 0.1182], ["C", 0.1667, 0.6667, 0.133], ["C", 0.3333, 0.0, 0.133], ["C", 0.1667, 0.1667, 0.133], ["C", 0.3333, 0.5, 0.133], ["C", 0.5, 0.8333, 0.133], ["C", 0.5, 0.3333, 0.133], ["C", 0.6667, 0.6667, 0.133], ["C", 0.8333, 0.0, 0.133], ["C", 0.6667, 0.1667, 0.133], ["C", 0.8333, 0.5, 0.133], ["C", 0.0, 0.8333, 0.133], ["C", 0.0, 0.3333, 0.133], ["Si", 0.1667, 0.6667, 0.1774], ["Si", 0.3333, 0.0, 0.1774], ["Si", 0.1667, 0.1667, 0.1774], ["Si", 0.3333, 0.5, 0.1774], ["Si", 0.5, 0.8333, 0.1774], ["Si", 0.5, 0.3333, 0.1774], ["Si", 0.6667, 0.6667, 0.1774], ["Si", 0.8333, 0.0, 0.1774], ["Si", 0.6667, 0.1667, 0.1774], ["Si", 0.8333, 0.5, 0.1774], ["Si", 0.0, 0.8333, 0.1774], ["Si", 0.0, 0.3333, 0.1774], ["C", 1.0, 0.5, 0.192], ["C", 0.1667, 0.8333, 0.192], ["C", 0.0, 0.0, 0.192], ["C", 0.1667, 0.3333, 0.192], ["C", 0.3333, 0.6667, 0.192], ["C", 0.3333, 0.1667, 0.192], ["C", 0.5, 0.5, 0.192], ["C", 0.6667, 0.8333, 0.192], ["C", 0.5, 1.0, 0.192], ["C", 0.6667, 0.3333, 0.192], ["C", 0.8333, 0.6667, 0.192], ["C", 0.8333, 0.1667, 0.192], ["Si", 1.0, 0.5, 0.2365], ["Si", 0.1667, 0.8333, 0.2365], ["Si", 0.0, 0.0, 0.2365], ["Si", 0.1667, 0.3333, 0.2365], ["Si", 0.3333, 0.6667, 0.2365], ["Si", 0.3333, 0.1667, 0.2365], ["Si", 0.5, 0.5, 0.2365], ["Si", 0.6667, 0.8333, 0.2365], ["Si", 0.5, 1.0, 0.2365], ["Si", 0.6667, 0.3333, 0.2365], ["Si", 0.8333, 0.6667, 0.2365], ["Si", 0.8333, 0.1667, 0.2365], ["C", 0.1667, 0.6667, 0.2513], ["C", 0.3333, 0.0, 0.2513], ["C", 0.1667, 0.1667, 0.2513], ["C", 0.3333, 0.5, 0.2513], ["C", 0.5, 0.8333, 0.2513], ["C", 0.5, 0.3333, 0.2513], ["C", 0.6667, 0.6667, 0.2513], ["C", 0.8333, 0.0, 0.2513], ["C", 0.6667, 0.1667, 0.2513], ["C", 0.8333, 0.5, 0.2513], ["C", 0.0, 0.8333, 0.2513], ["C", 0.0, 0.3333, 0.2513], ["H", 0.1667, 0.6667, 0.2764], ["H", 0.3333, 0.0, 0.2764], ["H", 0.1667, 0.1667, 0.2764], ["H", 0.3333, 0.5, 0.2764], ["H", 0.5, 0.8333, 0.2764], ["H", 0.5, 0.3333, 0.2764], ["H", 0.6667, 0.6667, 0.2764], ["H", 0.8333, 0.0, 0.2764], ["H", 0.6667, 0.1667, 0.2764], ["H", 0.8333, 0.5, 0.2764], ["H", 0.0, 0.8333, 0.2764], ["H", 0.0, 0.3333, 0.2764], ["Ti", 0.4745, 0.7799, 0.9321], ["Ti", 0.2015, 0.5332, 0.7134], ["O", 0.3425, 0.7894, 0.7848], ["O", 0.4432, 0.5552, 0.8485], ["O", 0.3441, 0.8392, 0.9138], ["O", 0.7046, 0.3716, 0.7919], ["O", 0.659, 0.3046, 0.6829], ["Ti", 0.5377, 0.7609, 0.8628], ["O", 0.862, 0.6698, 0.962], ["O", 0.0131, 0.2029, 0.7943], ["O", 0.4442, 0.6368, 0.9041], ["O", 0.4682, 0.0827, 0.7996], ["O", 0.3213, 0.3078, 0.8953], ["O", 0.6555, 0.6318, 0.7354], ["O", 0.7127, 0.4867, 0.9044], ["O", 0.5199, 0.0031, 0.6823], ["O", 0.1752, 0.1076, 0.8453], ["O", 0.561, 0.5041, 0.793], ["Tm", 0.5734, 0.9493, 0.788], ["Ti", 0.2373, 0.8434, 0.7597], ["O", 0.3098, 0.9776, 0.8538], ["Ti", 0.6713, 0.4918, 0.7575], ["Ti", 0.4152, 0.412, 0.8165], ["O", 0.6408, 0.901, 0.9002], ["O", 0.28, 0.4551, 0.7934], ["Ti", 0.175, 0.0012, 0.7106], ["O", 0.35, 0.6747, 0.9627], ["Ti", 0.2329, 0.8083, 0.8763], ["O", 0.339, 0.0062, 0.7332], ["O", 0.0876, 0.6549, 0.8567], ["O", 0.9379, 0.1546, 0.907], ["O", 0.8603, 0.6373, 0.7774], ["O", 0.3437, 0.1537, 0.6832], ["Ti", 0.2857, 0.4575, 0.8848], ["Ti", 0.0035, 0.32, 0.9332], ["O", 0.4623, 0.2687, 0.839], ["O", 0.1497, 0.1519, 0.7335], ["O", 0.8717, 0.8636, 0.9093], ["O", 0.3552, 0.1632, 0.9616], ["Ti", 0.2797, 0.1218, 0.8785], ["Ti", 0.6597, 0.9822, 0.7107], ["O", 0.5642, 0.8428, 0.7385], ["O", 0.5035, 0.5238, 0.6813], ["Ti", 0.8653, 0.5417, 0.8753], ["O", 0.0604, 0.3469, 0.7345], ["Ti", 0.871, 0.5392, 0.8092], ["O", 0.1678, 0.8629, 0.9618], ["O", 0.9728, 0.9731, 0.9608], ["O", 0.8321, 0.6277, 0.8437], ["Ti", 0.5071, 0.1806, 0.7127], ["Ti", 0.9946, 0.8338, 0.9326], ["Ti", 0.1652, 0.2844, 0.7716], ["O", 0.3633, 0.7571, 0.8573], ["Tm", 0.8439, 0.3106, 0.7183], ["O", 0.1733, 0.9578, 0.9062], ["Ti", 0.0196, 0.1688, 0.7088], ["O", 0.4435, 0.1425, 0.9067], ["O", 0.7164, 0.1346, 0.8179], ["O", 0.6548, 0.8466, 0.9596], ["O", 0.0017, 0.4983, 0.6841], ["O", 0.0241, 0.0207, 0.6821], ["Tm", 0.941, 0.2823, 0.8328], ["O", 0.801, 0.3753, 0.8482], ["Tm", 0.9641, 0.664, 0.7134], ["O", 0.8887, 0.3906, 0.9099], ["O", 0.0717, 0.8633, 0.7382], ["O", 0.1515, 0.847, 0.6818], ["Ti", 0.8488, 0.495, 0.9375], ["O", 0.8049, 0.4687, 0.7334], ["O", 0.6077, 0.8381, 0.8265], ["O", 0.1621, 0.4585, 0.912], ["O", 0.9851, 0.4743, 0.9634], ["O", 0.5214, 0.3154, 0.7383], ["O", 0.155, 0.3369, 0.6816], ["O", 0.4843, 0.9851, 0.9615], ["O", 0.1599, 0.6627, 0.7354], ["O", 0.6776, 0.3581, 0.9613], ["O", 0.1354, 0.3172, 0.9621], ["Ti", 0.6188, 0.2375, 0.8224], ["Tm", 0.5054, 0.3566, 0.929], ["O", 0.9823, 0.6707, 0.9113], ["O", 0.3278, 0.6569, 0.6818], ["O", 0.8407, 0.167, 0.6802], ["Ti", 0.5306, 0.6542, 0.7124], ["Ti", 0.3482, 0.0039, 0.9365], ["Ti", 0.8136, 0.9854, 0.9266], ["O", 0.1591, 0.411, 0.8516], ["O", 0.838, 0.1556, 0.9602], ["O", 0.1754, 0.906, 0.7936], ["O", 0.6536, 0.8308, 0.6823], ["Ti", 0.2888, 0.0726, 0.8138], ["O", 0.6374, 0.1309, 0.7337], ["O", 0.4939, 0.4932, 0.9615], ["O", 0.8468, 0.0706, 0.7302], ["Tm", 0.2331, 0.6032, 0.8193], ["O", 0.3526, 0.5418, 0.7329], ["O", 0.8328, 0.6773, 0.6801], ["O", 0.292, 0.2275, 0.7907], ["O", 0.0105, 0.4822, 0.8044]]}, "definitions": "The barrier for holes is the channel's valence edge less the insulator's, and that for electrons is the insulator's conduction edge less the channel's. By our own rule, the glass's valence edge passes over one filled level for every 20 anions, which in oxides usually puts it 0.2 to 0.7 eV under the highest, and with nitrogen can put it further. Its conduction edge passes over up to as many empty levels that are spread over fewer than ten atoms.", "run_times": ["r²SCAN and HSE06 on the channel's crystal in our DFT code (8 atoms): 8 s on 16 vCPUs (Intel Xeon).", "melt, quench and vibrations of the glass with PET-MAD, 6 runs (116 atoms): 1,499 to 2,337 s each on 4 vCPUs (AMD EPYC, Intel Xeon).", "r²SCAN relaxation of the glass in our DFT code, 6 runs (116 atoms): 326 to 1,073 s each on 16 vCPUs (AMD EPYC, Intel Xeon).", "levels of the glass in our DFT code, once with HSE06 and twice with dielectric-dependent PBE0, 6 runs (116 atoms): 380 to 905 s each on 16 vCPUs (AMD EPYC, Intel Xeon).", "melt and quench of the insulator on the channel with PET-MAD, 10 runs (267 atoms): 1,187 to 3,326 s each on 16 vCPUs (AMD EPYC, Intel Xeon).", "r²SCAN relaxation of the stack in our DFT code, 10 runs (363 atoms): 190 to 526 s each on 16 vCPUs (AMD EPYC, Intel Xeon)."]}